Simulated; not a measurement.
{"material": "amorphous SiO₂/largely crystalline HfO₂ with an oxide layer of 50% Sc and 50% Sr", "family": "dipole layers between amorphous silica and largely crystalline hafnia", "design": {"dopant": "Sr", "codopant": "Sc", "share": 50}, "added_cations_1e14_per_cm2": {"Sc": 3.63, "Sr": 3.63}, "method": "Learned potentials made this structure. NEP89 quenched the two films, and PET-MAD relaxed them, and then, with every mass set to 25 u, melted the middle of the stack at 5000 K, held it at 3200 K for 4.5 ps, cooled it to 1400 K in 9 ps and then to 100 K, and relaxed it. r²SCAN at 500 eV (PAW, Γ point, dipole correction) then relaxed it for up to 12 steps, towards 0.12 eV/Å. Atoms tagged 0 stayed where the potentials put them, and those tagged 2 moved as one body. The undoped stacks' and crystalline oxides' values were calculated beforehand in the DFT code, with the same PAW files. A threshold shift is the vacuum step of a blank, which is the same stack with a layer of HfO₂, less this stack's.", "check_against_measurements": "This method missed its check: for six elements, differences between mean shifts were 0.32 V off, where 0.25 was allowed and predicting no change gives 0.44. That supports a large change's direction, and not its size. The other quantities are unchecked. Measured with Sc alone, in other stacks: −0.05 V for a whole film of its oxide, with fixed charge taken out (Adachi et al., ECS Transactions 11(4), 157, 2007). Measured with Sr alone, in other stacks: the most negative of five caps of unknown dose (Kirsch et al., Applied Physics Letters, 2008), whose shifts were 0.25 to 0.6 V in size (Sivasubramani et al., VLSI Symposium 2007).", "limits": "There is no silicon channel, gate metal or fixed charge, and the layer was put at the interface by hand. The potentials have no explicit long-range electrostatics. PET-MAD's energies favour large dipoles more than r²SCAN's do, so it probably exaggerates differences between layers. The slab's free faces can set its gap. The melt's height is fixed by an assumed volume for each oxide, which the added thickness mostly repeats.", "note": "This is one small glass. Its step scatters from glass to glass by 0.6 to 1.2 V, depending on the layer, so only the mean of many is a prediction. A state's shares are as the DFT code divides it among the atoms, and another division would give other shares.", "zero_of_the_shifts": "The blank only adds HfO₂ to HfO₂, which should shift nothing, yet its vacuum step lies 0.26 ± 0.05 V from that of the stack with no layer, for an unknown cause. So the zero of these shifts is unsure by about that much, and those from the blank were mostly more negative than the measured ones.", "threshold_shift_of_all_cells_V": {"mean": -0.715, "standard_error": 0.079, "cells": 128, "mean_from_the_stack_with_no_layer": -0.45}, "r2SCAN": {"vacuum_step_hafnia_less_silica_eV": -1.958, "slab_gap_eV": 3.548, "highest_filled_state_shares": {"O": 0.94, "Si": 0.03, "Hf": 0.0, "Sc": 0.01, "Sr": 0.01}, "lowest_empty_state_shares": {"O": 0.39, "Si": 0.0, "Hf": 0.6, "Sc": 0.0, "Sr": 0.0}, "threshold_shift_V": 0.904, "largest_force_left_eV_per_angstrom": 0.496, "dopants": {"Sc": {"effective_coordination_number": 4.63, "oxygen_bond_angstrom": 2.053, "share_of_its_oxygens_on_Si": 0.5, "share_of_its_oxygens_on_Hf": 0.5}, "Sr": {"effective_coordination_number": 6.05, "oxygen_bond_angstrom": 2.675, "share_of_its_oxygens_on_Si": 0.68, "share_of_its_oxygens_on_Hf": 0.36}}, "Si_O_Si_bridges": 43, "oxygens_on_one_Si": 11, "O_O_bonds": 0}, "structure_from_the_learned_potentials": {"cell_angstrom": [10.5, 10.5, 29.0], "elements": "O Si O O O Si Si Si Si O O Si O O Si O O Si O O O Si O O O O O Si Si Si O O O O O Si O Si O Si O O O Si Si O O O Si Si O O Si O Si O O O O O O Si O O Si O O O O O O Si Hf O O Hf O Hf O Hf O O Hf O Hf O O O O O Hf Hf Hf O O Hf O O O Hf O Hf O Hf O O O O Hf Hf Hf Hf O Hf O O O Hf O O O O O Hf O Hf O O O O Hf O O O O Hf O O O O O Hf O O O O O Sc Sr Sr Sc O O Sr O Sr Sc O Sc O O O", "tags": "000101101000011110101101111000110100010111000001100111101000011001010111222211211122221111112221221122221111221112222112212122111112211121222211111111111111111111", "positions_angstrom": [[9.705, 2.914, 5.406], [5.353, 4.503, 6.816], [2.316, 9.972, 5.93], [4.523, 4.245, 10.992], [0.91, 6.389, 7.746], [9.677, 3.108, 12.719], [6.584, 9.546, 11.09], [0.956, 6.766, 6.147], [0.372, 7.477, 11.085], [6.154, 0.969, 8.012], [7.594, 1.298, 5.844], [10.492, 2.656, 8.556], [0.578, 3.699, 7.46], [6.053, 9.197, 12.566], [5.28, 3.508, 9.75], [1.607, 7.473, 9.973], [2.382, 10.241, 10.276], [9.18, 1.547, 6.182], [5.31, 10.149, 10.259], [6.654, 5.392, 6.437], [0.209, 5.95, 11.668], [4.962, 9.651, 13.697], [1.204, 1.643, 8.934], [9.292, 9.546, 13.059], [7.817, 0.073, 11.164], [4.485, 9.153, 18.094], [8.549, 3.872, 11.841], [7.882, 5.614, 7.443], [3.874, 9.891, 6.467], [2.011, 6.292, 8.932], [0.226, 8.11, 14.877], [7.96, 5.821, 10.631], [5.508, 2.968, 6.299], [4.056, 6.956, 11.446], [10.183, 0.298, 5.833], [0.75, 9.684, 6.396], [4.953, 0.424, 5.764], [8.097, 7.2, 9.758], [9.308, 1.839, 7.781], [4.182, 5.487, 12.037], [10.307, 10.476, 10.521], [2.652, 4.966, 12.459], [0.666, 5.363, 5.324], [6.073, 1.426, 6.446], [3.725, 6.947, 6.629], [9.153, 5.271, 6.598], [5.13, 4.514, 8.438], [1.883, 4.949, 9.897], [1.353, 4.808, 11.487], [10.303, 4.247, 6.139], [4.221, 5.457, 6.172], [9.685, 3.432, 9.74], [1.055, 0.075, 9.435], [2.872, 6.588, 19.271], [8.17, 4.114, 10.192], [3.804, 10.355, 8.031], [0.716, 3.427, 12.085], [2.442, 7.147, 5.693], [4.506, 8.368, 6.392], [0.769, 9.697, 8.029], [0.193, 8.203, 5.93], [9.424, 8.952, 14.624], [6.967, 8.198, 10.307], [7.91, 7.113, 8.093], [4.909, 0.551, 8.981], [1.084, 8.397, 12.154], [7.689, 4.542, 8.664], [4.486, 2.048, 9.606], [3.37, 6.848, 8.226], [3.45, 9.539, 13.106], [9.528, 7.823, 10.252], [9.316, 0.096, 11.821], [0.951, 6.587, 23.238], [0.943, 2.585, 21.67], [0.951, 5.11, 21.854], [4.449, 1.333, 23.25], [8.268, 0.846, 18.412], [4.473, 7.807, 19.576], [2.701, 5.437, 23.67], [1.108, 2.453, 19.556], [3.648, 2.931, 14.795], [9.669, 6.362, 19.952], [6.199, 3.997, 22.144], [6.201, 0.185, 23.676], [0.948, 1.33, 23.249], [7.947, 10.364, 21.855], [6.14, 1.298, 19.81], [0.94, 3.75, 18.0], [4.487, 1.328, 17.964], [0.734, 6.266, 17.945], [6.39, 4.854, 17.751], [4.449, 2.622, 19.526], [7.95, 6.586, 23.24], [4.446, 7.834, 21.662], [0.949, 10.365, 21.848], [9.731, 5.019, 18.493], [2.698, 2.627, 23.624], [7.944, 2.587, 21.664], [6.058, 6.029, 16.145], [2.652, 10.41, 18.203], [6.202, 7.876, 23.618], [7.949, 1.335, 23.248], [4.45, 10.362, 21.861], [2.699, 3.995, 22.148], [9.705, 3.466, 19.991], [7.572, 8.775, 17.798], [0.67, 0.902, 18.358], [5.968, 6.527, 19.105], [6.199, 9.248, 22.146], [9.698, 9.251, 22.134], [4.6, 1.501, 15.871], [2.529, 5.101, 17.954], [8.087, 7.937, 14.727], [4.45, 6.581, 23.245], [2.693, 7.879, 23.615], [9.692, 2.631, 23.626], [7.945, 7.836, 21.655], [0.946, 7.696, 19.437], [3.093, 5.718, 16.184], [9.7, 5.442, 23.668], [4.449, 5.11, 21.855], [6.286, 3.812, 19.898], [9.7, 7.882, 23.605], [7.895, 7.562, 19.438], [4.446, 2.583, 21.665], [2.698, 9.248, 22.14], [5.088, 0.756, 13.989], [2.994, 0.229, 16.242], [2.786, 1.313, 19.73], [6.272, 8.964, 20.045], [6.244, 10.407, 18.308], [9.701, 0.187, 23.666], [6.2, 5.435, 23.668], [9.66, 8.906, 19.711], [2.642, 9.025, 20.01], [7.83, 2.428, 19.577], [2.695, 0.185, 23.669], [6.329, 0.43, 16.398], [7.949, 5.114, 21.853], [0.952, 7.836, 21.651], [6.196, 2.628, 23.619], [9.698, 3.999, 22.149], [4.394, 4.188, 18.133], [1.189, 8.937, 17.835], [5.106, 8.664, 14.969], [8.108, 3.612, 17.908], [9.309, 10.153, 15.787], [6.65, 7.967, 16.033], [8.184, 1.982, 15.799], [2.43, 8.245, 15.373], [4.559, 4.672, 15.211], [5.156, 5.304, 13.333], [9.596, 1.5, 12.569], [3.333, 1.997, 12.58], [8.147, 6.132, 17.918], [7.806, 5.726, 13.319], [9.757, 10.002, 17.801], [6.76, 3.192, 10.316], [2.91, 8.659, 11.391], [2.665, 3.815, 20.0], [9.312, 3.578, 14.204], [5.91, 3.343, 16.184]]}, "structure_after_r2SCAN": {"cell_angstrom": [10.5, 10.5, 29.0], "elements": "O Si O O O Si Si Si Si O O Si O O Si O O Si O O O Si O O O O O Si Si Si O O O O O Si O Si O Si O O O Si Si O O O Si Si O O Si O Si O O O O O O Si O O Si O O O O O O Si Hf O O Hf O Hf O Hf O O Hf O Hf O O O O O Hf Hf Hf O O Hf O O O Hf O Hf O Hf O O O O Hf Hf Hf Hf O Hf O O O Hf O O O O O Hf O Hf O O O O Hf O O O O Hf O O O O O Hf O O O O O Sc Sr Sr Sc O O Sr O Sr Sc O Sc O O O", "tags": "000101101000011110101101111000110100010111000001100111101000011001010111222211211122221111112221221122221111221112222112212122111112211121222211111111111111111111", "positions_angstrom": [[9.705, 2.914, 5.406], [5.353, 4.503, 6.816], [2.316, 9.972, 5.93], [4.396, 4.182, 10.929], [0.91, 6.389, 7.746], [9.819, 3.146, 12.616], [6.592, 9.54, 11.018], [0.956, 6.766, 6.147], [0.41, 7.482, 11.113], [6.154, 0.969, 8.012], [7.594, 1.298, 5.844], [10.492, 2.656, 8.556], [0.578, 3.699, 7.46], [6.05, 8.997, 12.416], [5.28, 3.509, 9.741], [1.586, 7.49, 9.94], [2.351, 10.296, 10.256], [9.18, 1.547, 6.182], [5.262, 10.124, 10.248], [6.654, 5.392, 6.437], [0.227, 5.941, 11.653], [4.943, 9.573, 13.464], [1.204, 1.643, 8.934], [9.364, 9.479, 12.794], [7.738, 0.169, 11.148], [4.905, 9.086, 17.496], [8.621, 3.897, 11.836], [7.882, 5.614, 7.443], [3.874, 9.891, 6.467], [2.011, 6.292, 8.932], [-0.225, 7.541, 14.424], [8.009, 5.852, 10.616], [5.508, 2.968, 6.299], [4.147, 6.961, 11.105], [10.183, 0.298, 5.833], [0.75, 9.684, 6.396], [4.953, 0.424, 5.764], [8.151, 7.22, 9.739], [9.308, 1.839, 7.781], [4.248, 5.554, 11.842], [10.252, 10.524, 10.421], [2.691, 5.243, 12.428], [0.666, 5.363, 5.324], [6.073, 1.426, 6.446], [3.725, 6.947, 6.629], [9.153, 5.271, 6.598], [5.13, 4.514, 8.438], [1.901, 4.955, 9.874], [1.432, 4.86, 11.469], [10.303, 4.247, 6.139], [4.221, 5.457, 6.172], [9.684, 3.43, 9.734], [1.035, 0.089, 9.397], [3.193, 6.599, 18.739], [8.178, 4.153, 10.203], [3.804, 10.355, 8.031], [0.861, 3.416, 11.973], [2.442, 7.147, 5.693], [4.506, 8.368, 6.392], [0.769, 9.697, 8.029], [0.193, 8.203, 5.93], [9.338, 8.821, 14.318], [7.043, 8.293, 10.145], [7.91, 7.113, 8.093], [4.909, 0.551, 8.981], [1.254, 8.316, 12.172], [7.689, 4.542, 8.664], [4.497, 2.031, 9.616], [3.37, 6.848, 8.226], [3.463, 9.602, 12.806], [9.568, 7.845, 10.29], [9.275, 0.157, 11.703], [1.3, 6.616, 22.686], [1.292, 2.614, 21.118], [1.3, 5.139, 21.302], [4.798, 1.362, 22.698], [8.594, 0.876, 17.898], [4.797, 7.817, 19.037], [3.05, 5.466, 23.118], [1.442, 2.471, 19.012], [3.973, 2.946, 14.324], [10.041, 6.38, 19.386], [6.548, 4.025, 21.592], [6.55, 0.214, 23.124], [1.296, 1.359, 22.697], [8.296, 10.393, 21.303], [6.505, 1.357, 19.344], [1.275, 3.742, 17.452], [4.91, 1.287, 17.497], [1.067, 6.285, 17.372], [6.734, 4.834, 17.233], [4.792, 2.633, 18.984], [8.298, 6.615, 22.688], [4.795, 7.863, 21.11], [1.298, 10.394, 21.296], [10.068, 5.034, 17.921], [3.047, 2.656, 23.072], [8.293, 2.615, 21.112], [6.294, 6.038, 15.706], [2.949, 10.424, 17.637], [6.551, 7.905, 23.066], [8.297, 1.364, 22.696], [4.799, 10.39, 21.309], [3.048, 4.024, 21.596], [10.052, 3.513, 19.452], [7.924, 8.797, 17.354], [0.975, 0.884, 17.895], [6.287, 6.551, 18.572], [6.548, 9.277, 21.594], [10.047, 9.28, 21.582], [4.945, 1.562, 15.409], [2.839, 5.096, 17.435], [7.842, 8.2, 14.458], [4.799, 6.61, 22.693], [3.042, 7.908, 23.063], [10.04, 2.66, 23.074], [8.294, 7.865, 21.103], [1.296, 7.687, 18.891], [3.301, 5.721, 15.662], [10.049, 5.47, 23.116], [4.797, 5.139, 21.303], [6.632, 3.859, 19.332], [10.048, 7.91, 23.053], [8.217, 7.556, 18.906], [4.795, 2.611, 21.113], [3.047, 9.276, 21.588], [5.254, 0.664, 13.617], [3.23, 0.482, 15.795], [3.127, 1.345, 19.146], [6.581, 8.994, 19.525], [6.606, 10.446, 17.854], [10.049, 0.216, 23.114], [6.548, 5.464, 23.116], [10.014, 8.927, 19.228], [3.001, 9.044, 19.454], [8.183, 2.475, 19.041], [3.044, 0.213, 23.117], [6.638, 0.32, 15.901], [8.298, 5.142, 21.3], [1.3, 7.864, 21.099], [6.545, 2.656, 23.067], [10.046, 4.027, 21.597], [4.702, 4.176, 17.555], [1.498, 8.925, 17.281], [4.886, 8.594, 14.729], [8.472, 3.609, 17.363], [9.686, 10.01, 15.388], [6.464, 8.08, 15.797], [8.518, 1.878, 15.363], [2.144, 7.817, 14.672], [4.826, 4.686, 14.792], [5.326, 5.467, 13.032], [9.605, 1.524, 12.537], [3.347, 1.729, 12.25], [8.46, 6.12, 17.409], [8.237, 5.856, 13.445], [10.065, 9.979, 17.376], [6.75, 3.252, 10.358], [3.02, 8.638, 11.139], [3.004, 3.834, 19.459], [9.637, 3.66, 14.114], [6.28, 3.316, 15.706]]}, "run_times": ["melt and quench of 2 cells with the learned potential PET-MAD, 64 runs (162 atoms): 1,805 to 4,701 s each on 4 vCPUs (AMD EPYC, Intel Xeon).", "r²SCAN relaxation, 128 runs (162 atoms): 118 to 1,779 s each on 16 vCPUs (AMD EPYC, Intel Xeon).", "HSE06 single point, 4 runs (162 atoms): 430 to 992 s each on 16 vCPUs (AMD EPYC, Intel Xeon)."]}